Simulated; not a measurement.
{"material": "amorphous Zr₀.₇Tb₀.₃O₁.₁₃N₀.₄₈ on GaN", "family": "amorphous insulators on GaN and silicon carbide", "design": {"channel": "GaN", "host": "Zr", "guest": "Tb", "share": 0.3, "nitrogen": 0.3}, "what": "one periodic stack of amorphous Zr₀.₇Tb₀.₃O₁.₁₃N₀.₄₈ and GaN(0001), with two interfaces", "formula": "Ga120Tb12Zr28H18N142O50", "method": "Quenched from the melt with the learned potential PET-MAD, and partly relaxed in r²SCAN (our DFT code) with the channel's inner planes held. The barriers use this stack's line-up, HSE06 edges for the channel, and dielectric-dependent PBE0 edges for the vibrating glass. The channel is two mirrored halves, whose backs are capped with hydrogen and face each other across a gap.", "check_against_measurements": {"summary": "Barriers for holes were compared with 18 photoemission values from three groups, mostly of simple oxides on GaN. A change of insulator within one group's values was 0.63 eV off, against 1.03 eV for predicting no change, but among the metal oxides alone it was hardly better than predicting no change. Barriers for electrons failed the same check (1.6 eV off, no better than no change), and oxynitrides, the interface's own dipole and the other properties are unchecked.", "properties": {"barrier for holes": {"bar": "missed, with an error in a change of 0.63 eV, where 0.5 was allowed and predicting no change gives 1.03", "least_change_taken_as_resolved": "0.65 eV"}}, "failed": {"barrier for electrons": "an error in a change of 1.63 eV, against a bar of 0.50 and 1.60 for predicting no change"}}, "known_limit": "Against 12 measured cases on GaN and SiC, ten of this method's conduction edges were within about 0.8 eV, as often high as low. MgO's was about 3 eV too low, and that of an oxide of Al and Ti 1.5 eV too high. So a change in the barrier for electrons between insulators was no better than predicting none. Where our DFT code holds a lanthanide's 4f shell in the core, it uses pslibrary's PAW files with an added f projector. That projector was set by agreement with VASP, so a repeat in VASP isn't wholly independent.", "caveats": ["The learned potential treated Tb as Y. DFT has Tb with its 4f shell in the core, so the edges leave out any 4f levels.", "By our own rule, a cell is partly crystallised if its cations' strongest Bragg peak is over half a perfect crystal's. Glassy ones have 0.15 to 0.4 of it, and some lie between.", "The hybrid's gaps of these glasses can miss those of real films by about 2 eV either way. Silica's is 9.9 eV against a measured 8.9 (Afanas'ev and Stesmans, 2000), and MgO's barriers on GaN are 2.3 eV for holes and 0.1 for electrons, against a measured 1.2 and 2.8 (Supardan and colleagues, 2019)."], "against_photoemission": "This very pair wasn't compared. In the check's ZrO₂ on GaN, the insulator's conduction edge over the channel's valence edge is 0.32 eV below one group's measured value, and the barrier for holes is 0.75 eV above one group's measured value. Nitrogen moves the valence edge, and this design may miss by another amount.", "quench_ps": 13.8, "partly_crystallised": false, "strongest_bragg_peak_of_the_cations": 0.24, "barriers_ev": {"electrons": 1.196, "holes": -0.32}, "r2scan_gap_at_one_k_point_ev": 1.375, "largest_force_left_ev_angstrom": 0.434, "structure_from_learned_potential": {"lattice_angstrom": [[9.567, 5.524, 0.0], [-9.567, 5.524, 0.0], [0.0, 0.0, 45.224]], "sites_fractional": [["Ga", 0.9979, 0.5007, 0.6198], ["Ga", 0.1584, 0.8283, 0.6225], ["Ga", 0.9957, 0.9986, 0.6207], ["Ga", 0.1618, 0.3335, 0.6212], ["Ga", 0.3328, 0.6707, 0.6217], ["Ga", 0.3282, 0.1619, 0.6108], ["Ga", 0.4918, 0.4923, 0.6196], ["Ga", 0.6621, 0.8315, 0.6179], ["Ga", 0.4978, 0.9999, 0.621], ["Ga", 0.6694, 0.3335, 0.618], ["Ga", 0.8287, 0.6644, 0.6217], ["Ga", 0.8296, 0.1653, 0.6215], ["N", 0.1638, 0.6669, 0.6063], ["N", 0.3272, 0.994, 0.606], ["N", 0.1629, 0.1674, 0.6062], ["N", 0.3285, 0.4986, 0.6068], ["N", 0.4972, 0.8341, 0.6054], ["N", 0.4979, 0.3293, 0.6054], ["N", 0.6601, 0.6618, 0.6063], ["N", 0.8313, 0.9998, 0.6064], ["N", 0.6647, 0.1644, 0.6055], ["N", 0.8329, 0.502, 0.6055], ["N", 0.9948, 0.8328, 0.6067], ["N", 0.9957, 0.3316, 0.6065], ["Ga", 0.1665, 0.6667, 0.5633], ["Ga", 0.3327, 0.9963, 0.5621], ["Ga", 0.1637, 0.167, 0.5619], ["Ga", 0.3325, 0.5004, 0.5634], ["Ga", 0.4991, 0.8329, 0.5627], ["Ga", 0.5019, 0.3349, 0.5614], ["Ga", 0.6667, 0.6663, 0.563], ["Ga", 0.8332, 0.0004, 0.563], ["Ga", 0.6667, 0.1657, 0.5628], ["Ga", 0.8344, 0.5013, 0.5626], ["Ga", 0.9995, 0.833, 0.5635], ["Ga", 0.999, 0.3332, 0.5632], ["N", 0.0, 0.5, 0.5488], ["N", 0.1667, 0.8333, 0.5488], ["N", 0.0, 0.0, 0.5488], ["N", 0.1667, 0.3333, 0.5488], ["N", 0.3333, 0.6667, 0.5488], ["N", 0.3333, 0.1667, 0.5488], ["N", 0.5, 0.5, 0.5488], ["N", 0.6667, 0.8333, 0.5488], ["N", 0.5, 0.0, 0.5488], ["N", 0.6667, 0.3333, 0.5488], ["N", 0.8333, 0.6667, 0.5488], ["N", 0.8333, 0.1667, 0.5488], ["Ga", 0.0, 0.5, 0.5056], ["Ga", 0.1667, 0.8333, 0.5056], ["Ga", 0.0, 0.0, 0.5056], ["Ga", 0.1667, 0.3333, 0.5056], ["Ga", 0.3333, 0.6667, 0.5056], ["Ga", 0.3333, 0.1667, 0.5056], ["Ga", 0.5, 0.5, 0.5056], ["Ga", 0.6667, 0.8333, 0.5056], ["Ga", 0.5, 0.0, 0.5056], ["Ga", 0.6667, 0.3333, 0.5056], ["Ga", 0.8333, 0.6667, 0.5056], ["Ga", 0.8333, 0.1667, 0.5056], ["N", 0.1667, 0.6667, 0.4914], ["N", 0.3333, 1.0, 0.4914], ["N", 0.1667, 0.1667, 0.4914], ["N", 0.3333, 0.5, 0.4914], ["N", 0.5, 0.8333, 0.4914], ["N", 0.5, 0.3333, 0.4914], ["N", 0.6667, 0.6667, 0.4914], ["N", 0.8333, 1.0, 0.4914], ["N", 0.6667, 0.1667, 0.4914], ["N", 0.8333, 0.5, 0.4914], ["N", 0.0, 0.8333, 0.4914], ["N", 1.0, 0.3333, 0.4914], ["Ga", 0.1667, 0.6667, 0.4481], ["Ga", 0.3333, 1.0, 0.4481], ["Ga", 0.1667, 0.1667, 0.4481], ["Ga", 0.3333, 0.5, 0.4481], ["Ga", 0.5, 0.8333, 0.4481], ["Ga", 0.5, 0.3333, 0.4481], ["Ga", 0.6667, 0.6667, 0.4481], ["Ga", 0.8333, 1.0, 0.4481], ["Ga", 0.6667, 0.1667, 0.4481], ["Ga", 0.8333, 0.5, 0.4481], ["Ga", 0.0, 0.8333, 0.4481], ["Ga", 1.0, 0.3333, 0.4481], ["N", 0.0, 0.5, 0.434], ["N", 0.1667, 0.8333, 0.434], ["N", 0.0, 0.0, 0.434], ["N", 0.1667, 0.3333, 0.434], ["N", 0.3333, 0.6667, 0.434], ["N", 0.3333, 0.1667, 0.434], ["N", 0.5, 0.5, 0.434], ["N", 0.6667, 0.8333, 0.434], ["N", 0.5, 0.0, 0.434], ["N", 0.6667, 0.3333, 0.434], ["N", 0.8333, 0.6667, 0.434], ["N", 0.8333, 0.1667, 0.434], ["Ga", 0.0, 0.5, 0.3907], ["Ga", 0.1667, 0.8333, 0.3907], ["Ga", 0.0, 0.0, 0.3907], ["Ga", 0.1667, 0.3333, 0.3907], ["Ga", 0.3333, 0.6667, 0.3907], ["Ga", 0.3333, 0.1667, 0.3907], ["Ga", 0.5, 0.5, 0.3907], ["Ga", 0.6667, 0.8333, 0.3907], ["Ga", 0.5, 0.0, 0.3907], ["Ga", 0.6667, 0.3333, 0.3907], ["Ga", 0.8333, 0.6667, 0.3907], ["Ga", 0.8333, 0.1667, 0.3907], ["N", 0.1667, 0.6667, 0.3765], ["N", 0.3333, 1.0, 0.3765], ["N", 0.1667, 0.1667, 0.3765], ["N", 0.3333, 0.5, 0.3765], ["N", 0.5, 0.8333, 0.3765], ["N", 0.5, 0.3333, 0.3765], ["N", 0.6667, 0.6667, 0.3765], ["N", 0.8333, 1.0, 0.3765], ["N", 0.6667, 0.1667, 0.3765], ["N", 0.8333, 0.5, 0.3765], ["N", 0.0, 0.8333, 0.3765], ["N", 1.0, 0.3333, 0.3765], ["H", 0.3333, 1.0, 0.354], ["H", 0.1667, 0.1667, 0.354], ["H", 0.3333, 0.5, 0.354], ["H", 0.5, 0.8333, 0.354], ["H", 0.6667, 0.6667, 0.354], ["H", 0.6667, 0.1667, 0.354], ["H", 0.8333, 0.5, 0.354], ["H", 0.0, 0.8333, 0.354], ["H", 1.0, 0.3333, 0.354], ["Ga", 0.0019, 0.5053, 0.0016], ["Ga", 0.1669, 0.8387, 0.9967], ["Ga", 0.002, 0.0035, 0.0007], ["Ga", 0.1729, 0.3392, 0.0007], ["Ga", 0.3365, 0.6718, 0.9984], ["Ga", 0.339, 0.1733, 0.9993], ["Ga", 0.5068, 0.5051, 0.0006], ["Ga", 0.6717, 0.841, 0.9994], ["Ga", 0.5042, 0.0042, 0.9997], ["Ga", 0.6656, 0.3347, 0.9986], ["Ga", 0.8354, 0.6752, 0.0013], ["Ga", 0.8401, 0.1735, 0.0023], ["N", 0.1709, 0.6739, 0.0128], ["N", 0.3366, 0.0038, 0.0129], ["N", 0.1704, 0.171, 0.0136], ["N", 0.3383, 0.507, 0.0137], ["N", 0.5024, 0.8368, 0.0132], ["N", 0.503, 0.337, 0.0143], ["N", 0.6687, 0.6743, 0.0146], ["N", 0.8372, 0.0053, 0.0149], ["N", 0.6695, 0.1705, 0.0136], ["N", 0.832, 0.5033, 0.0135], ["N", 0.0049, 0.8382, 0.0145], ["N", 0.0064, 0.34, 0.015], ["Ga", 0.1681, 0.6686, 0.0568], ["Ga", 0.3333, 0.0001, 0.0567], ["Ga", 0.1674, 0.1672, 0.0572], ["Ga", 0.3342, 0.5015, 0.0572], ["Ga", 0.5003, 0.8335, 0.057], ["Ga", 0.5004, 0.3335, 0.0574], ["Ga", 0.6668, 0.6678, 0.0576], ["Ga", 0.8338, 0.0, 0.0579], ["Ga", 0.6665, 0.1672, 0.0574], ["Ga", 0.8325, 0.5, 0.0572], ["Ga", 0.0014, 0.834, 0.0574], ["Ga", 0.0013, 0.3343, 0.058], ["N", 0.0, 0.5, 0.0716], ["N", 0.1667, 0.8333, 0.0716], ["N", 0.0, 0.0, 0.0716], ["N", 0.1667, 0.3333, 0.0716], ["N", 0.3333, 0.6667, 0.0716], ["N", 0.3333, 0.1667, 0.0716], ["N", 0.5, 0.5, 0.0716], ["N", 0.6667, 0.8333, 0.0716], ["N", 0.5, 0.0, 0.0716], ["N", 0.6667, 0.3333, 0.0716], ["N", 0.8333, 0.6667, 0.0716], ["N", 0.8333, 0.1667, 0.0716], ["Ga", 0.0, 0.5, 0.1149], ["Ga", 0.1667, 0.8333, 0.1149], ["Ga", 0.0, 0.0, 0.1149], ["Ga", 0.1667, 0.3333, 0.1149], ["Ga", 0.3333, 0.6667, 0.1149], ["Ga", 0.3333, 0.1667, 0.1149], ["Ga", 0.5, 0.5, 0.1149], ["Ga", 0.6667, 0.8333, 0.1149], ["Ga", 0.5, 0.0, 0.1149], ["Ga", 0.6667, 0.3333, 0.1149], ["Ga", 0.8333, 0.6667, 0.1149], ["Ga", 0.8333, 0.1667, 0.1149], ["N", 0.1667, 0.6667, 0.129], ["N", 0.3333, 1.0, 0.129], ["N", 0.1667, 0.1667, 0.129], ["N", 0.3333, 0.5, 0.129], ["N", 0.5, 0.8333, 0.129], ["N", 0.5, 0.3333, 0.129], ["N", 0.6667, 0.6667, 0.129], ["N", 0.8333, 1.0, 0.129], ["N", 0.6667, 0.1667, 0.129], ["N", 0.8333, 0.5, 0.129], ["N", 0.0, 0.8333, 0.129], ["N", 1.0, 0.3333, 0.129], ["Ga", 0.1667, 0.6667, 0.1723], ["Ga", 0.3333, 1.0, 0.1723], ["Ga", 0.1667, 0.1667, 0.1723], ["Ga", 0.3333, 0.5, 0.1723], ["Ga", 0.5, 0.8333, 0.1723], ["Ga", 0.5, 0.3333, 0.1723], ["Ga", 0.6667, 0.6667, 0.1723], ["Ga", 0.8333, 1.0, 0.1723], ["Ga", 0.6667, 0.1667, 0.1723], ["Ga", 0.8333, 0.5, 0.1723], ["Ga", 0.0, 0.8333, 0.1723], ["Ga", 1.0, 0.3333, 0.1723], ["N", 0.0, 0.5, 0.1864], ["N", 0.1667, 0.8333, 0.1864], ["N", 0.0, 0.0, 0.1864], ["N", 0.1667, 0.3333, 0.1864], ["N", 0.3333, 0.6667, 0.1864], ["N", 0.3333, 0.1667, 0.1864], ["N", 0.5, 0.5, 0.1864], ["N", 0.6667, 0.8333, 0.1864], ["N", 0.5, 0.0, 0.1864], ["N", 0.6667, 0.3333, 0.1864], ["N", 0.8333, 0.6667, 0.1864], ["N", 0.8333, 0.1667, 0.1864], ["Ga", 0.0, 0.5, 0.2297], ["Ga", 0.1667, 0.8333, 0.2297], ["Ga", 0.0, 0.0, 0.2297], ["Ga", 0.1667, 0.3333, 0.2297], ["Ga", 0.3333, 0.6667, 0.2297], ["Ga", 0.3333, 0.1667, 0.2297], ["Ga", 0.5, 0.5, 0.2297], ["Ga", 0.6667, 0.8333, 0.2297], ["Ga", 0.5, 0.0, 0.2297], ["Ga", 0.6667, 0.3333, 0.2297], ["Ga", 0.8333, 0.6667, 0.2297], ["Ga", 0.8333, 0.1667, 0.2297], ["N", 0.1667, 0.6667, 0.2439], ["N", 0.3333, 1.0, 0.2439], ["N", 0.1667, 0.1667, 0.2439], ["N", 0.3333, 0.5, 0.2439], ["N", 0.5, 0.8333, 0.2439], ["N", 0.5, 0.3333, 0.2439], ["N", 0.6667, 0.6667, 0.2439], ["N", 0.8333, 1.0, 0.2439], ["N", 0.6667, 0.1667, 0.2439], ["N", 0.8333, 0.5, 0.2439], ["N", 0.0, 0.8333, 0.2439], ["N", 1.0, 0.3333, 0.2439], ["H", 0.3333, 1.0, 0.2664], ["H", 0.1667, 0.1667, 0.2664], ["H", 0.3333, 0.5, 0.2664], ["H", 0.5, 0.8333, 0.2664], ["H", 0.6667, 0.6667, 0.2664], ["H", 0.6667, 0.1667, 0.2664], ["H", 0.8333, 0.5, 0.2664], ["H", 0.0, 0.8333, 0.2664], ["H", 1.0, 0.3333, 0.2664], ["O", 0.7907, 0.1332, 0.8509], ["O", 0.1194, 0.8952, 0.8344], ["N", 0.1418, 0.8277, 0.664], ["Zr", 0.5058, 0.2306, 0.9225], ["O", 0.2672, 0.4925, 0.7225], ["O", 0.515, 0.6771, 0.7769], ["O", 0.3441, 0.1814, 0.958], ["Zr", 0.3243, 0.8451, 0.6891], ["N", 0.8258, 0.1595, 0.6641], ["O", 0.1889, 0.4519, 0.9057], ["N", 0.9772, 0.444, 0.8469], ["O", 0.6446, 0.1936, 0.7117], ["Zr", 0.284, 0.1257, 0.7493], ["O", 0.0174, 0.6394, 0.778], ["N", 0.1767, 0.8584, 0.9543], ["O", 0.6549, 0.823, 0.66], ["O", 0.6123, 0.6501, 0.7222], ["N", 0.3262, 0.6817, 0.6628], ["O", 0.1419, 0.329, 0.6624], ["Zr", 0.372, 0.6664, 0.813], ["O", 0.0018, 0.9957, 0.9594], ["Zr", 0.9141, 0.07, 0.8758], ["Zr", 0.3753, 0.523, 0.9361], ["O", 0.6781, 0.3314, 0.6587], ["N", 0.993, 0.1708, 0.7928], ["Zr", 0.5055, 0.2974, 0.8148], ["Tb", 0.069, 0.4993, 0.7525], ["O", 0.0991, 0.7381, 0.8765], ["O", 0.5185, 0.999, 0.957], ["Tb", 0.3044, 0.9342, 0.8619], ["Tb", 0.1731, 0.841, 0.7916], ["O", 0.3417, 0.9762, 0.7621], ["Zr", 0.6975, 0.7003, 0.8081], ["O", 0.8971, 0.2103, 0.9056], ["Tb", 0.5403, 0.7878, 0.8784], ["O", 0.4684, 0.3272, 0.7256], ["Zr", 0.6366, 0.6431, 0.6788], ["O", 0.8487, 0.484, 0.7166], ["Tb", 0.4844, 0.222, 0.6855], ["O", 0.8118, 0.001, 0.7181], ["O", 0.6998, 0.8785, 0.9587], ["Zr", 0.0213, 0.3596, 0.9368], ["Zr", 0.9651, 0.0371, 0.7605], ["O", 0.3491, 0.6802, 0.9553], ["Zr", 0.6347, 0.8259, 0.7455], ["N", 0.2615, 0.5407, 0.8468], ["Zr", 0.3404, 0.8634, 0.9338], ["O", 0.8606, 0.1906, 0.961], ["O", 0.7964, 0.8415, 0.7738], ["Zr", 0.9953, 0.1693, 0.6921], ["O", 0.12, 0.2477, 0.8525], ["O", 0.952, 0.4615, 0.9052], ["O", 0.6884, 0.3127, 0.8348], ["Tb", 0.386, 0.4715, 0.756], ["O", 0.9879, 0.3349, 0.7112], ["O", 0.019, 0.0352, 0.6614], ["N", 0.0175, 0.974, 0.9], ["Zr", 0.789, 0.2984, 0.8771], ["Zr", 0.9608, 0.8088, 0.8668], ["Tb", 0.757, 0.1656, 0.8045], ["N", 0.1173, 0.1304, 0.7221], ["O", 0.9194, 0.3681, 0.7879], ["Zr", 0.3196, 0.403, 0.8707], ["N", 0.3376, 0.0237, 0.9085], ["N", 0.2256, 0.507, 0.7855], ["O", 0.3538, 0.2807, 0.7814], ["O", 0.1839, 0.3622, 0.9591], ["Zr", 0.128, 0.5697, 0.8772], ["N", 0.4683, 0.4327, 0.8393], ["Zr", 0.6481, 0.9811, 0.6834], ["O", 0.8224, 0.6908, 0.9024], ["Zr", 0.8209, 0.3259, 0.6865], ["O", 0.4911, 0.4659, 0.6604], ["N", 0.8051, 0.6584, 0.8389], ["O", 0.8309, 0.6927, 0.9607], ["Zr", 0.0849, 0.3742, 0.8185], ["Tb", 0.8252, 0.5213, 0.9351], ["Zr", 0.9701, 0.659, 0.6898], ["O", 0.5767, 0.7558, 0.8324], ["N", 0.812, 0.6545, 0.6632], ["Tb", 0.1368, 0.098, 0.8209], ["O", 0.3763, 0.3059, 0.9035], ["Tb", 0.6391, 0.5315, 0.8757], ["O", 0.983, 0.8103, 0.7152], ["Zr", 0.1808, 0.0307, 0.9337], ["O", 0.6553, 0.3291, 0.9573], ["N", 0.675, 0.3797, 0.8977], ["Zr", 0.1884, 0.5134, 0.6856], ["Zr", 0.7107, 0.0515, 0.933], ["O", 0.9897, 0.4946, 0.6621], ["O", 0.665, 0.5182, 0.7869], ["N", 0.7414, 0.9272, 0.9019], ["Zr", 0.1159, 0.9709, 0.6924], ["O", 0.5116, 0.5088, 0.96], ["N", 0.606, 0.2275, 0.7758], ["Zr", 0.5372, 0.0562, 0.7489], ["O", 0.9172, 0.951, 0.8423], ["O", 0.3328, 0.8215, 0.82], ["Tb", 0.868, 0.5136, 0.8144], ["O", 0.1507, 0.6566, 0.7105], ["O", 0.623, 0.1236, 0.9033], ["Tb", 0.6706, 0.4096, 0.7477], ["O", 0.3606, 0.1227, 0.8326], ["N", 0.48, 0.5867, 0.8962], ["O", 0.6489, 0.9893, 0.7721], ["N", 0.5094, 0.8801, 0.7183], ["O", 0.3474, 0.782, 0.8918], ["N", 0.3157, 0.0337, 0.7067], ["Zr", 0.8426, 0.8475, 0.9325], ["N", 0.1161, 0.0015, 0.7754], ["O", 0.9884, 0.4938, 0.9607], ["N", 0.4921, 0.001, 0.6624]]}, "structure_after_r2scan": {"lattice_angstrom": [[9.567, 5.524, 0.0], [-9.567, 5.524, 0.0], [0.0, 0.0, 45.224]], "sites_fractional": [["Ga", 0.0005, 0.5006, 0.6204], ["Ga", 0.1607, 0.828, 0.6228], ["Ga", 0.9978, 0.9985, 0.6211], ["Ga", 0.164, 0.3334, 0.6217], ["Ga", 0.3351, 0.6704, 0.6225], ["Ga", 0.3297, 0.1613, 0.6109], ["Ga", 0.4933, 0.4907, 0.6204], ["Ga", 0.6638, 0.8306, 0.6181], ["Ga", 0.501, 0.9995, 0.6213], ["Ga", 0.6725, 0.333, 0.6185], ["Ga", 0.831, 0.6637, 0.6229], ["Ga", 0.8318, 0.1654, 0.6222], ["N", 0.1661, 0.6663, 0.6064], ["N", 0.3296, 0.9939, 0.6061], ["N", 0.1646, 0.1673, 0.6061], ["N", 0.3311, 0.498, 0.6071], ["N", 0.4994, 0.8332, 0.6054], ["N", 0.5003, 0.3287, 0.6057], ["N", 0.6619, 0.6604, 0.6068], ["N", 0.833, 0.9993, 0.6066], ["N", 0.6674, 0.1646, 0.6055], ["N", 0.8355, 0.5022, 0.6058], ["N", 0.9964, 0.8323, 0.607], ["N", 0.9981, 0.3317, 0.6067], ["Ga", 0.1667, 0.6665, 0.5637], ["Ga", 0.3329, 0.996, 0.5624], ["Ga", 0.1638, 0.1671, 0.5622], ["Ga", 0.3327, 0.5005, 0.5638], ["Ga", 0.4993, 0.8328, 0.563], ["Ga", 0.5023, 0.3351, 0.5618], ["Ga", 0.6669, 0.666, 0.5634], ["Ga", 0.8333, 0.0006, 0.5633], ["Ga", 0.6672, 0.1657, 0.5631], ["Ga", 0.8349, 0.5016, 0.5631], ["Ga", 0.9994, 0.8327, 0.5639], ["Ga", 0.9991, 0.3332, 0.5636], ["N", 0.0, 0.5, 0.5488], ["N", 0.1667, 0.8333, 0.5488], ["N", 0.0, 0.0, 0.5488], ["N", 0.1667, 0.3333, 0.5488], ["N", 0.3333, 0.6667, 0.5488], ["N", 0.3333, 0.1667, 0.5488], ["N", 0.5, 0.5, 0.5488], ["N", 0.6667, 0.8333, 0.5488], ["N", 0.5, 0.0, 0.5488], ["N", 0.6667, 0.3333, 0.5488], ["N", 0.8333, 0.6667, 0.5488], ["N", 0.8333, 0.1667, 0.5488], ["Ga", 0.0, 0.5, 0.5056], ["Ga", 0.1667, 0.8333, 0.5056], ["Ga", 0.0, 0.0, 0.5056], ["Ga", 0.1667, 0.3333, 0.5056], ["Ga", 0.3333, 0.6667, 0.5056], ["Ga", 0.3333, 0.1667, 0.5056], ["Ga", 0.5, 0.5, 0.5056], ["Ga", 0.6667, 0.8333, 0.5056], ["Ga", 0.5, 0.0, 0.5056], ["Ga", 0.6667, 0.3333, 0.5056], ["Ga", 0.8333, 0.6667, 0.5056], ["Ga", 0.8333, 0.1667, 0.5056], ["N", 0.1667, 0.6667, 0.4914], ["N", 0.3333, 1.0, 0.4914], ["N", 0.1667, 0.1667, 0.4914], ["N", 0.3333, 0.5, 0.4914], ["N", 0.5, 0.8333, 0.4914], ["N", 0.5, 0.3333, 0.4914], ["N", 0.6667, 0.6667, 0.4914], ["N", 0.8333, 1.0, 0.4914], ["N", 0.6667, 0.1667, 0.4914], ["N", 0.8333, 0.5, 0.4914], ["N", 0.0, 0.8333, 0.4914], ["N", 1.0, 0.3333, 0.4914], ["Ga", 0.1667, 0.6667, 0.4481], ["Ga", 0.3333, 1.0, 0.4481], ["Ga", 0.1667, 0.1667, 0.4481], ["Ga", 0.3333, 0.5, 0.4481], ["Ga", 0.5, 0.8333, 0.4481], ["Ga", 0.5, 0.3333, 0.4481], ["Ga", 0.6667, 0.6667, 0.4481], ["Ga", 0.8333, 1.0, 0.4481], ["Ga", 0.6667, 0.1667, 0.4481], ["Ga", 0.8333, 0.5, 0.4481], ["Ga", 0.0, 0.8333, 0.4481], ["Ga", 1.0, 0.3333, 0.4481], ["N", 0.0, 0.5, 0.434], ["N", 0.1667, 0.8333, 0.434], ["N", 0.0, 0.0, 0.434], ["N", 0.1667, 0.3333, 0.434], ["N", 0.3333, 0.6667, 0.434], ["N", 0.3333, 0.1667, 0.434], ["N", 0.5, 0.5, 0.434], ["N", 0.6667, 0.8333, 0.434], ["N", 0.5, 0.0, 0.434], ["N", 0.6667, 0.3333, 0.434], ["N", 0.8333, 0.6667, 0.434], ["N", 0.8333, 0.1667, 0.434], ["Ga", 0.0, 0.5, 0.3907], ["Ga", 0.1667, 0.8333, 0.3907], ["Ga", 0.0, 0.0, 0.3907], ["Ga", 0.1667, 0.3333, 0.3907], ["Ga", 0.3333, 0.6667, 0.3907], ["Ga", 0.3333, 0.1667, 0.3907], ["Ga", 0.5, 0.5, 0.3907], ["Ga", 0.6667, 0.8333, 0.3907], ["Ga", 0.5, 0.0, 0.3907], ["Ga", 0.6667, 0.3333, 0.3907], ["Ga", 0.8333, 0.6667, 0.3907], ["Ga", 0.8333, 0.1667, 0.3907], ["N", 0.1667, 0.6667, 0.3765], ["N", 0.3333, 1.0, 0.3765], ["N", 0.1667, 0.1667, 0.3765], ["N", 0.3333, 0.5, 0.3765], ["N", 0.5, 0.8333, 0.3765], ["N", 0.5, 0.3333, 0.3765], ["N", 0.6667, 0.6667, 0.3765], ["N", 0.8333, 1.0, 0.3765], ["N", 0.6667, 0.1667, 0.3765], ["N", 0.8333, 0.5, 0.3765], ["N", 0.0, 0.8333, 0.3765], ["N", 1.0, 0.3333, 0.3765], ["H", 0.3333, 1.0, 0.354], ["H", 0.1667, 0.1667, 0.354], ["H", 0.3333, 0.5, 0.354], ["H", 0.5, 0.8333, 0.354], ["H", 0.6667, 0.6667, 0.354], ["H", 0.6667, 0.1667, 0.354], ["H", 0.8333, 0.5, 0.354], ["H", 0.0, 0.8333, 0.354], ["H", 1.0, 0.3333, 0.354], ["Ga", 0.0019, 0.5024, 0.0011], ["Ga", 0.1662, 0.836, 0.9964], ["Ga", 0.0032, 0.0009, 0.9989], ["Ga", 0.1699, 0.3355, 0.0017], ["Ga", 0.337, 0.6682, 0.9982], ["Ga", 0.3396, 0.1691, 0.9994], ["Ga", 0.5055, 0.5013, 0.0016], ["Ga", 0.6722, 0.8375, 0.9997], ["Ga", 0.5027, 0.0019, 0.9996], ["Ga", 0.6673, 0.3325, 0.0005], ["Ga", 0.8354, 0.6728, 0.0011], ["Ga", 0.8384, 0.1693, 0.0026], ["N", 0.1708, 0.6703, 0.0128], ["N", 0.3361, 0.0002, 0.0135], ["N", 0.1706, 0.1677, 0.0134], ["N", 0.3369, 0.5037, 0.0143], ["N", 0.503, 0.835, 0.0131], ["N", 0.503, 0.3338, 0.015], ["N", 0.6686, 0.6711, 0.0149], ["N", 0.839, 0.0026, 0.0147], ["N", 0.6687, 0.1663, 0.0144], ["N", 0.8337, 0.5025, 0.014], ["N", 0.0043, 0.8367, 0.0143], ["N", 0.0038, 0.3367, 0.0154], ["Ga", 0.168, 0.6683, 0.0564], ["Ga", 0.3332, 0.9995, 0.0566], ["Ga", 0.1671, 0.1661, 0.0569], ["Ga", 0.3339, 0.5013, 0.0573], ["Ga", 0.5002, 0.8334, 0.0567], ["Ga", 0.4999, 0.3329, 0.0576], ["Ga", 0.667, 0.6677, 0.0576], ["Ga", 0.8345, 0.9998, 0.0575], ["Ga", 0.6662, 0.1662, 0.0575], ["Ga", 0.8331, 0.5004, 0.0573], ["Ga", 0.0015, 0.8342, 0.057], ["Ga", 0.0007, 0.3341, 0.058], ["N", 0.0, 0.5, 0.0716], ["N", 0.1667, 0.8333, 0.0716], ["N", 0.0, 0.0, 0.0716], ["N", 0.1667, 0.3333, 0.0716], ["N", 0.3333, 0.6667, 0.0716], ["N", 0.3333, 0.1667, 0.0716], ["N", 0.5, 0.5, 0.0716], ["N", 0.6667, 0.8333, 0.0716], ["N", 0.5, 0.0, 0.0716], ["N", 0.6667, 0.3333, 0.0716], ["N", 0.8333, 0.6667, 0.0716], ["N", 0.8333, 0.1667, 0.0716], ["Ga", 0.0, 0.5, 0.1149], ["Ga", 0.1667, 0.8333, 0.1149], ["Ga", 0.0, 0.0, 0.1149], ["Ga", 0.1667, 0.3333, 0.1149], ["Ga", 0.3333, 0.6667, 0.1149], ["Ga", 0.3333, 0.1667, 0.1149], ["Ga", 0.5, 0.5, 0.1149], ["Ga", 0.6667, 0.8333, 0.1149], ["Ga", 0.5, 0.0, 0.1149], ["Ga", 0.6667, 0.3333, 0.1149], ["Ga", 0.8333, 0.6667, 0.1149], ["Ga", 0.8333, 0.1667, 0.1149], ["N", 0.1667, 0.6667, 0.129], ["N", 0.3333, 1.0, 0.129], ["N", 0.1667, 0.1667, 0.129], ["N", 0.3333, 0.5, 0.129], ["N", 0.5, 0.8333, 0.129], ["N", 0.5, 0.3333, 0.129], ["N", 0.6667, 0.6667, 0.129], ["N", 0.8333, 1.0, 0.129], ["N", 0.6667, 0.1667, 0.129], ["N", 0.8333, 0.5, 0.129], ["N", 0.0, 0.8333, 0.129], ["N", 1.0, 0.3333, 0.129], ["Ga", 0.1667, 0.6667, 0.1723], ["Ga", 0.3333, 1.0, 0.1723], ["Ga", 0.1667, 0.1667, 0.1723], ["Ga", 0.3333, 0.5, 0.1723], ["Ga", 0.5, 0.8333, 0.1723], ["Ga", 0.5, 0.3333, 0.1723], ["Ga", 0.6667, 0.6667, 0.1723], ["Ga", 0.8333, 1.0, 0.1723], ["Ga", 0.6667, 0.1667, 0.1723], ["Ga", 0.8333, 0.5, 0.1723], ["Ga", 0.0, 0.8333, 0.1723], ["Ga", 1.0, 0.3333, 0.1723], ["N", 0.0, 0.5, 0.1864], ["N", 0.1667, 0.8333, 0.1864], ["N", 0.0, 0.0, 0.1864], ["N", 0.1667, 0.3333, 0.1864], ["N", 0.3333, 0.6667, 0.1864], ["N", 0.3333, 0.1667, 0.1864], ["N", 0.5, 0.5, 0.1864], ["N", 0.6667, 0.8333, 0.1864], ["N", 0.5, 0.0, 0.1864], ["N", 0.6667, 0.3333, 0.1864], ["N", 0.8333, 0.6667, 0.1864], ["N", 0.8333, 0.1667, 0.1864], ["Ga", 0.0, 0.5, 0.2297], ["Ga", 0.1667, 0.8333, 0.2297], ["Ga", 0.0, 0.0, 0.2297], ["Ga", 0.1667, 0.3333, 0.2297], ["Ga", 0.3333, 0.6667, 0.2297], ["Ga", 0.3333, 0.1667, 0.2297], ["Ga", 0.5, 0.5, 0.2297], ["Ga", 0.6667, 0.8333, 0.2297], ["Ga", 0.5, 0.0, 0.2297], ["Ga", 0.6667, 0.3333, 0.2297], ["Ga", 0.8333, 0.6667, 0.2297], ["Ga", 0.8333, 0.1667, 0.2297], ["N", 0.1667, 0.6667, 0.2439], ["N", 0.3333, 1.0, 0.2439], ["N", 0.1667, 0.1667, 0.2439], ["N", 0.3333, 0.5, 0.2439], ["N", 0.5, 0.8333, 0.2439], ["N", 0.5, 0.3333, 0.2439], ["N", 0.6667, 0.6667, 0.2439], ["N", 0.8333, 1.0, 0.2439], ["N", 0.6667, 0.1667, 0.2439], ["N", 0.8333, 0.5, 0.2439], ["N", 0.0, 0.8333, 0.2439], ["N", 1.0, 0.3333, 0.2439], ["H", 0.3333, 1.0, 0.2664], ["H", 0.1667, 0.1667, 0.2664], ["H", 0.3333, 0.5, 0.2664], ["H", 0.5, 0.8333, 0.2664], ["H", 0.6667, 0.6667, 0.2664], ["H", 0.6667, 0.1667, 0.2664], ["H", 0.8333, 0.5, 0.2664], ["H", 0.0, 0.8333, 0.2664], ["H", 1.0, 0.3333, 0.2664], ["O", 0.7648, 0.1108, 0.8511], ["O", 0.1182, 0.9098, 0.8363], ["N", 0.1481, 0.8276, 0.6642], ["Zr", 0.5188, 0.1975, 0.9275], ["O", 0.2795, 0.4973, 0.7234], ["O", 0.5216, 0.6889, 0.7779], ["O", 0.3546, 0.168, 0.959], ["Zr", 0.3334, 0.848, 0.6888], ["N", 0.8318, 0.1621, 0.6646], ["O", 0.1762, 0.4469, 0.9072], ["N", 0.9672, 0.4189, 0.8468], ["O", 0.6503, 0.2046, 0.7121], ["Zr", 0.2888, 0.126, 0.7485], ["O", 0.0343, 0.6428, 0.7805], ["N", 0.1715, 0.85, 0.9547], ["O", 0.6606, 0.8227, 0.66], ["O", 0.6184, 0.6507, 0.7227], ["N", 0.3353, 0.6812, 0.6635], ["O", 0.1512, 0.3312, 0.6627], ["Zr", 0.3692, 0.6487, 0.8143], ["O", 0.0063, 0.9945, 0.9577], ["Zr", 0.8925, 0.045, 0.8728], ["Zr", 0.3594, 0.4967, 0.9376], ["O", 0.6861, 0.3341, 0.6588], ["N", 0.9948, 0.1626, 0.7948], ["Zr", 0.507, 0.275, 0.8135], ["Tb", 0.0815, 0.5029, 0.7528], ["O", 0.0886, 0.7208, 0.8726], ["O", 0.5142, 0.0007, 0.9568], ["Tb", 0.3008, 0.9206, 0.8622], ["Tb", 0.1898, 0.8508, 0.7935], ["O", 0.3497, 0.9774, 0.7608], ["Zr", 0.7194, 0.7205, 0.8108], ["O", 0.8888, 0.188, 0.9052], ["Tb", 0.5193, 0.7513, 0.8804], ["O", 0.4768, 0.3335, 0.7271], ["Zr", 0.6388, 0.6435, 0.6794], ["O", 0.8632, 0.4886, 0.7175], ["Tb", 0.4906, 0.2386, 0.6855], ["O", 0.8184, 0.0052, 0.7176], ["O", 0.7022, 0.8701, 0.9594], ["Zr", 0.009, 0.3453, 0.9362], ["Zr", 0.9731, 0.0367, 0.7611], ["O", 0.3494, 0.6706, 0.9559], ["Zr", 0.6395, 0.8273, 0.7461], ["N", 0.2542, 0.5197, 0.8483], ["Zr", 0.3272, 0.8505, 0.9346], ["O", 0.8536, 0.1792, 0.9616], ["O", 0.8033, 0.8458, 0.7727], ["Zr", 0.0001, 0.1687, 0.6927], ["O", 0.0946, 0.2202, 0.8534], ["O", 0.9364, 0.443, 0.9045], ["O", 0.6852, 0.3102, 0.8368], ["Tb", 0.405, 0.4763, 0.7568], ["O", 0.9971, 0.3374, 0.7111], ["O", 0.0248, 0.0361, 0.6614], ["N", 0.0044, 0.9582, 0.8977], ["Zr", 0.7766, 0.2809, 0.8769], ["Zr", 0.9507, 0.7921, 0.8657], ["Tb", 0.762, 0.1616, 0.8041], ["N", 0.123, 0.1301, 0.7222], ["O", 0.9272, 0.3648, 0.7864], ["Zr", 0.2897, 0.3683, 0.8742], ["N", 0.3352, 0.0165, 0.9082], ["N", 0.2326, 0.4955, 0.7862], ["O", 0.3528, 0.274, 0.7823], ["O", 0.17, 0.3528, 0.9608], ["Zr", 0.1194, 0.5541, 0.8766], ["N", 0.4191, 0.3471, 0.8454], ["Zr", 0.6557, 0.9817, 0.6831], ["O", 0.8109, 0.6725, 0.9015], ["Zr", 0.8274, 0.3286, 0.687], ["O", 0.4957, 0.461, 0.6613], ["N", 0.8001, 0.6348, 0.8387], ["O", 0.8282, 0.6852, 0.9608], ["Zr", 0.0826, 0.3621, 0.8182], ["Tb", 0.8168, 0.5113, 0.9344], ["Zr", 0.979, 0.6607, 0.6902], ["O", 0.5602, 0.6972, 0.8361], ["N", 0.8152, 0.6549, 0.6646], ["Tb", 0.1751, 0.1227, 0.8196], ["O", 0.28, 0.2555, 0.9112], ["Tb", 0.6224, 0.5011, 0.8725], ["O", 0.9985, 0.8127, 0.716], ["Zr", 0.1857, 0.0523, 0.9291], ["O", 0.6626, 0.3206, 0.9598], ["N", 0.6539, 0.3554, 0.8998], ["Zr", 0.1978, 0.513, 0.6866], ["Zr", 0.7108, 0.0335, 0.9331], ["O", 0.9956, 0.4969, 0.6623], ["O", 0.6513, 0.5178, 0.7873], ["N", 0.7275, 0.9034, 0.9021], ["Zr", 0.1238, 0.9728, 0.6918], ["O", 0.5026, 0.4962, 0.9615], ["N", 0.6176, 0.2314, 0.7761], ["Zr", 0.5452, 0.0619, 0.7479], ["O", 0.8575, 0.8994, 0.8407], ["O", 0.3303, 0.8016, 0.8227], ["Tb", 0.8741, 0.506, 0.8142], ["O", 0.1605, 0.6588, 0.7104], ["O", 0.6208, 0.1067, 0.9046], ["Tb", 0.683, 0.4184, 0.7487], ["O", 0.3721, 0.0806, 0.8232], ["N", 0.4645, 0.5467, 0.8974], ["O", 0.6521, 0.9914, 0.7718], ["N", 0.5174, 0.8858, 0.7181], ["O", 0.3308, 0.7613, 0.8927], ["N", 0.3238, 0.0407, 0.7057], ["Zr", 0.8433, 0.8356, 0.931], ["N", 0.1254, 0.0041, 0.7757], ["O", 0.9817, 0.4826, 0.9605], ["N", 0.4993, 0.0005, 0.6624]]}, "definitions": "The barrier for holes is the channel's valence edge less the insulator's, and that for electrons is the insulator's conduction edge less the channel's. By our own rule, the glass's valence edge passes over one filled level for every 20 anions, which in oxides usually puts it 0.2 to 0.7 eV under the highest, and with nitrogen can put it further. Its conduction edge passes over up to as many empty levels that are spread over fewer than ten atoms.", "run_times": ["r²SCAN and HSE06 on the channel's crystal in our DFT code (4 atoms): 11 s on 16 vCPUs (Intel Xeon).", "melt, quench and vibrations of the glass with PET-MAD, 6 runs (104 atoms): 950 to 2,452 s each on 4 vCPUs (AMD EPYC, Intel Xeon).", "r²SCAN relaxation of the glass in our DFT code, 6 runs (104 atoms): 318 to 1,176 s each on 16 vCPUs (Intel Xeon).", "levels of the glass in our DFT code, once with HSE06 and twice with dielectric-dependent PBE0, 6 runs (104 atoms): 382 to 788 s each on 16 vCPUs (Intel Xeon).", "melt and quench of the insulator on the channel with PET-MAD, 10 runs (280 atoms): 781 to 2,419 s each on 16 vCPUs (AMD EPYC, Intel Xeon).", "r²SCAN relaxation of the stack in our DFT code, 10 runs (370 atoms): 454 to 1,360 s each on 16 vCPUs (Intel Xeon)."]}